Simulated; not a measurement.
{"formula": "Ca2HfMoO6", "space_group": "P2_1/c", "property": "altermagnetism and spin splitting", "method": {"name": "r²SCAN+U (U = 2.7 eV on Mo)", "program": "dft", "known_error": "Its classing of a given order agreed with a second analysis for all 137 antiferromagnets in our tests, so it is as sure as the calculated order and structure."}, "notes": ["These values belong to the calculated collinear order, which may well not be the real one, and another order would have others.", "The values leave out spin–orbit coupling.", "The remaining notes are on the crystal's structure and ground state.", "The gap in r²SCAN+U may be too narrow, but a U on Mo or W can also open a gap in a crystal that is really a metal.", "r²SCAN+U can choose the wrong magnetic order, or give one to a crystal that really has none."], "structure": {"cell": {"a": 5.532, "b": 5.695, "c": 9.623, "beta": 125.35}, "sites": [["Ca", "4e", 0.2651, 0.0512, 0.7493], ["Hf", "2a", 0, 0, 0], ["Mo", "2d", 0.5, 0, 0.5], ["O", "4e", 0.1538, 0.0337, 0.2541], ["O", "4e", 0.2551, 0.7063, 0.0563], ["O", "4e", 0.3553, 0.2087, 0.0521]], "relaxed_in": "r²SCAN+U (U = 2.7 eV on Mo)", "starting_structure": "a calculated one from the Alexandria database"}, "values": {"is_altermagnet": false, "largest_spin_moment_within_a_sphere_μB": 1.1, "best_other_order_less_best_altermagnet_meV_per_magnetic_atom": -8.8}, "ground_state": {"method": "r²SCAN+U", "program": "dft", "energy_above_hull_meV_per_atom": 10, "magnetic_order": "antiferromagnetic"}, "notes_on_the_results": {"notes": ["In the calculated order, spins are parallel out to 5.53 Å, and opposed in half of the Mo–Mo pairs at 5.57 Å and in half at 5.59 Å. The real crystal's pattern can be another.", "It isn't an altermagnet, since a translation takes one spin's atoms to the other's, which makes the two spins' bands the same at every k-point. Of the orders that were searched, the best altermagnet lies 8.8 meV per Mo higher. That compares the best order of each sort on the structure and k-points of the search's rougher runs, and so leaves out what each gains by relaxing."]}}